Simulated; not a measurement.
{"formula": "HfTiO4", "space_group": "I-4m2", "property": "band gap under pressure", "method": {"name": "r²SCAN, from cells of slightly less and more volume with the shape and atoms relaxed, at 0 K", "program": "dft", "known_error": "In our tests of r²SCAN on nine mostly stiff crystals without moments, the gap's dE/d ln V was on average 1.0 eV from the measured one and its dE/dP 7 meV per GPa, though a soft crystal's error per GPa can be many times that."}, "notes": ["The slopes leave out spin–orbit coupling, which can change them.", "The remaining notes are on the crystal's structure and ground state.", "The gap in r²SCAN is typically 20 to 30% too narrow, by our tests."], "caution": "Some of these results are doubtful; see the notes after them.", "structure": {"cell": {"a": 3.889, "c": 10.081}, "sites": [["Hf", "2a", 0, 0, 0], ["Ti", "2c", 0, 0.5, 0.25], ["O", "4e", 0, 0, 0.2131], ["O", "4f", 0, 0.5, 0.0546]], "relaxed_in": "r²SCAN", "starting_structure": "a calculated one from the Open Quantum Materials Database"}, "values": {"gap_slope_with_pressure_meV_per_GPa": 4.2, "gap_slope_with_log_volume_eV": -0.81, "least_direct_gap_slope_with_log_volume_eV": -2.48, "hydrostatic_bulk_modulus_GPa": 192}, "measured": ["Measured on HfTiO4 (columbite-type (alpha-PbO2), disordered cations, Pbcn): bulk modulus 147 GPa (ceramic, 300 K, high-pressure x-ray diffraction)."], "ground_state": {"method": "r²SCAN", "program": "dft", "energy_above_hull_meV_per_atom": 46, "band_gap_eV": 2.63, "band_gap_with_spin_orbit_eV": 2.63, "magnetic_order": "none"}, "notes_on_the_results": {"notes": ["With 2% less and more volume (steps of 0.02 in ln V), and the shape and atoms relaxed, the pressure changes by +3.97 and −3.72 GPa, which is a bulk modulus of 192 GPa. Each 1% of volume changes a by 0.23% and c by 0.54%.", "The r²SCAN gap changes by +14 meV when squeezed and by −18 meV when stretched, so dE/d ln V is −0.81 eV and dE/dP is 4.2 meV per GPa.", "The least direct gap changes by +48 meV when squeezed and by −51 meV when stretched, so its dE/d ln V is −2.48 eV and its dE/dP is 12.9 meV per GPa.", "Its elastic constants didn't settle whether the structure is mechanically stable, and these results are for it with its symmetry kept.", "A slope of under 1 eV in the volume is within the method's error, so even its sign is unsure.", "The remaining notes are on the crystal's structure and ground state.", "Another structure of this formula, one from the Materials Project in space group P1, lies 17 meV per atom below the crystal."]}, "run_times": {"this_property": ["r²SCAN relaxation in a fixed cell, 5 runs (6 atoms, 512 k-points): from 10 s (1 step) to 20 s (3 steps) on 4 vCPUs (AMD EPYC), summing to 73 s.", "r²SCAN single point with band energies, 3 runs (6 atoms, bands at 50 k-points): from 7 s (147 k-points) to 7 s (128 k-points) on 4 vCPUs (AMD EPYC), summing to 21 s.", "Together these used 6.3 vCPU-minutes."]}}